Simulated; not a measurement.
{"material": "amorphous Si₆₀Bi₂₅Hf₁₅ oxide", "family": "optical oxide films and glasses", "design": {"base": "Si", "second": "Bi", "second_percent": 25, "third": "Hf", "third_percent": 15, "fourth": null, "fourth_percent": 0}, "nominal_atomic_percent": {"Bi": 8.7, "Hf": 5.22, "O": 65.22, "Si": 20.87}, "method": "The learned potential PET-MAD-S 1.6 cooled 6 melts of about 100 atoms (starting temperature 4000 to 4400 K) at 88 to 97 K/ps, with its pressure corrected to DFT's, to 45% of their starting temperature, and then to 300 K in a few ps. r²SCAN+rVV10 then relaxed each glass's atoms and volume at 0 K. Springs kept the hot anions from pairing. So fast a quench leaves more disorder than a real glass has, and the composition may really crystallise or unmix. VASP then calculated the cells in r²SCAN+rVV10 at one k-point, without spin. A cell counts as relaxed if no force is over 0.15 eV/Å. A learned potential proposes how the ions follow a strain or a field, and directions in which it slides are pinned. That can leave one cell's modulus a fifth too high. The moduli are Voigt's averages, an upper bound. Neighbours are counted within 1.32 times the cation's usual distance to its three nearest anions, and their means are over the cations. The mean bond length averages each kind of bond's median. The formation energy is from the elements' crystals and molecules, whose runs had their own cutoff and k-meshes, with no correction. The electrons' responses are plain r²SCAN's. ε∞ and the Born charges are from our DFT code, by perturbation theory on a 3×3×3 mesh, and the ions' part of κ from its r²SCAN+rVV10 forces at one k-point. For the charges and the ions' part, our DFT code first relaxed each cell's atoms and volume again, in r²SCAN+rVV10. ε∞, the other values and any relaxed structure shown are of the cells as VASP had relaxed them. The spectrum is VASP's, of independent electrons on a 2×2×2 mesh, with the empty bands raised by HSE06's shift. Tauc's line is fitted where α is 30,000 to 200,000 per cm, and no gap is given where it ends well below the cells' lowest transitions. The index is at 633 nm, from our DFT code's ε∞, with that spectrum's dispersion.", "check_against_measurements": {"summary": "Against measurements on dense films and bulk glasses of oxides and oxynitrides, this method's mean error, and its root-mean-square error in a change, were: density 1% low and 5% (45 cases); Young's modulus 18% low and 21% (29 cases); index 1% high and 3% (34 cases); dielectric constant κ 3% low and 37% (76 cases); Tauc gap 13% low and 23% (31 cases, and 1 with no value). Over amorphous materials of all sorts, they were 1% high and 2% for 50 bond lengths, and 1% high and 13% for 53 coordination numbers. No formation energy or thermal conductivity was compared. Those cases had ε∞, the Born charges and the forces from VASP, so the index and κ with our DFT code's haven't been compared with measurements.", "properties": {"density": {"bar": "met", "least_change_taken_as_resolved": "12%"}, "Young's modulus": {"bar": "missed, with an error in a change of 21% (23% among films), against a bar of 11% and 64% for predicting no change", "least_change_taken_as_resolved": "26%"}, "refractive index": {"bar": "missed, with an error in a change of 4.1% among films, against a bar of 3.5% and 19% for predicting no change", "least_change_taken_as_resolved": "7%"}, "dielectric constant κ": {"bar": "missed, with an error in a change of 37% (45% among films), against a bar of 15% and 90% for predicting no change", "least_change_taken_as_resolved": "57%"}, "Tauc gap": {"bar": "missed, with an error in a change of 23%, against a bar of 9% and 39% for predicting no change", "least_change_taken_as_resolved": "26%"}, "mean bond length": {"bar": "missed, with an error in a change of 2.7% among films, against a bar of 2% and 22% for predicting no change", "least_change_taken_as_resolved": "4%"}, "mean coordination number": {"bar": "missed, with an error in a change of 13% (15% among films), against a bar of 10% and 69% for predicting no change", "least_change_taken_as_resolved": "17%"}}}, "density_g_per_cm3": {"mean": 4.907, "standard_error": 0.072, "cells": 6}, "youngs_modulus_gpa": {"mean": 62.924, "standard_error": 1.658, "cells": 6}, "refractive_index": {"mean": 1.778, "standard_error": 0.01, "cells": 4}, "static_dielectric_constant": {"mean": 8.957, "standard_error": 0.532, "cells": 4}, "tauc_gap_ev": {"mean": 4.578, "standard_error": 0.133, "cells": 4}, "mean_coordination": {"mean": 4.483, "standard_error": 0.041, "cells": 6}, "mean_bond_length_angstrom": {"mean": 1.883, "standard_error": 0.01, "cells": 6}, "formation_energy_ev_per_atom": {"mean": -2.724, "standard_error": 0.018, "cells": 6}, "reuss_lower_bound_on_youngs_modulus_gpa": 54.592, "neighbours": {"Bi": {"O": {"number": 4.942, "median_distance_angstrom": 2.27}}, "Hf": {"O": {"number": 5.645, "median_distance_angstrom": 2.056}}, "O": {"Bi": {"number": 0.656, "median_distance_angstrom": 2.27}, "Hf": {"number": 0.446, "median_distance_angstrom": 2.056}, "Si": {"number": 1.288, "median_distance_angstrom": 1.627}}, "Si": {"O": {"number": 4.008, "median_distance_angstrom": 1.627}}}, "spectrum": {"note": "Near and below the gap it includes the defect states that so fast a quench leaves.", "photon_energy_ev": [3.6, 4.1, 4.6, 5.1, 5.6, 6.1, 6.6, 7.1, 7.6], "epsilon_2": [0.0, 0.002, 0.023, 0.191, 0.628, 1.3, 1.908, 2.649, 3.05]}, "notes_on_the_results": {"remarks": ["HSE06's highest filled and lowest empty levels at Γ, which may be a defect's, lie 5.02, 4.13, 5.18, 4.26 eV apart in the cells. It puts the six levels on each side of the gap 0.93 eV further apart, on average, than r²SCAN does.", "Tauc's line is fitted to the cells' mean r²SCAN spectrum of independent electrons, raised by that much, where α is 30,000 to 200,000 cm⁻¹. α first reaches 10,000 cm⁻¹ at 5.00 eV and 100,000 cm⁻¹ at 5.70 eV.", "The cells' own indices are 1.774, 1.808, 1.762, 1.770, and those cells' mean density is 4.911 g/cm³."]}, "run_times": ["r²SCAN response to a field in our DFT code, 8 runs (98 to 103 atoms): 34 to 45 s each on one H100.", "r²SCAN+rVV10 relaxation in our DFT code, 4 runs (98 to 103 atoms): 50 to 147 s each on 8 vCPUs (AMD EPYC, Intel Xeon).", "r²SCAN+rVV10 force constants in our DFT code, along moves proposed by the learned potential PET-MAD-S 1.6, 4 runs (98 to 103 atoms): 140 to 229 s each on 8 vCPUs (AMD EPYC)."]}